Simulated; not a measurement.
{"formula": "V4Mn5Si", "space_group": "P4/mmm", "property": "magnetic moments under pressure", "method": {"name": "r²SCAN, from cells of slightly less and more volume with the shape and atoms relaxed, at 0 K", "program": "dft", "known_error": "In our tests of r²SCAN on three strongly magnetic metals, the net moment's fall with pressure was within 12% of the measured one in two of them, but three times too small in YFe₂, and in 29 crystals whose d ln m/d ln V was 1 or more, another meta-GGA found no magnetic order in half, and typically differed by a factor of two in the rest."}, "notes": ["r²SCAN can give V, Cr or Mn moments that are too large, or that the real metal lacks, and may then make it far too soft. In one test, on ten metals in which a third or more of the atoms were of those elements and had at least 1 μB, three bulk moduli were 24 to 43% below the measured ones, and the rest within 18%.", "The remaining notes are on the crystal's structure and ground state.", "r²SCAN can give a metal moments that are too large, or that the real one lacks, and can choose the wrong order.", "r²SCAN's large moments on V made several metals' volumes over 5% too large in our tests."], "values": {"log_moment_slope_with_log_volume": 1.71, "hydrostatic_bulk_modulus_GPa": 100}, "structure": {"cell": {"a": 3.032, "c": 14.235}, "sites": [["V", "2g", 0, 0, 0.1043], ["V", "2g", 0, 0, 0.3122], ["Mn", "1c", 0.5, 0.5, 0], ["Mn", "2h", 0.5, 0.5, 0.2056], ["Mn", "2h", 0.5, 0.5, 0.4085], ["Si", "1b", 0, 0, 0.5]], "relaxed_in": "r²SCAN", "starting_structure": "a calculated one from the Alexandria database"}, "ground_state": {"method": "r²SCAN", "program": "dft", "energy_above_hull_meV_per_atom": 58, "magnetic_order": "ferrimagnetic"}, "notes_on_the_results": {"notes": ["With 2% less and more volume (steps of 0.02 in ln V), and the shape and atoms relaxed, in the same magnetic order, the pressure changes by +2.08 and −1.92 GPa, which is a bulk modulus of 100 GPa. Each 1% of volume changes a by 0.35% and c by 0.29%.", "The integral of the spin density's size, which is 2.39 μB per atom, changes by −3.49% when squeezed and by +3.33% when stretched, so d ln m/d ln V is 1.71. The net moment changes by −0.115 and +0.111 μB per formula unit."]}, "run_times": {"this_property": ["r²SCAN relaxation in a fixed cell, 7 runs (10 atoms, 676 k-points, spin-polarised): from 8 s (1 step) to 44 s (3 steps) on 16 vCPUs, summing to 3.1 min."]}}